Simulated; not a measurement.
{"material": "amorphous LuTbO₃ on GaN", "family": "amorphous insulators on GaN and silicon carbide", "design": {"channel": "GaN", "host": "Tb", "guest": "Lu", "share": 0.5, "nitrogen": 0}, "what": "one periodic stack of amorphous LuTbO₃ and GaN(0001), with two interfaces", "formula": "Ga120Lu21Tb21H18N120O72", "method": "Quenched from the melt with the learned potential PET-MAD, and partly relaxed in r²SCAN (our DFT code) with the channel's inner planes held. The barriers use this stack's line-up, HSE06 edges for the channel, and dielectric-dependent PBE0 edges for the vibrating glass. The channel is two mirrored halves, whose backs are capped with hydrogen and face each other across a gap.", "check_against_measurements": {"summary": "Barriers for holes were compared with 18 photoemission values from three groups, mostly of simple oxides on GaN. A change of insulator within one group's values was 0.63 eV off, against 1.03 eV for predicting no change, but among the metal oxides alone it was hardly better than predicting no change. Barriers for electrons failed the same check (1.6 eV off, no better than no change), and oxynitrides, the interface's own dipole and the other properties are unchecked.", "properties": {"barrier for holes": {"bar": "missed, with an error in a change of 0.63 eV, where 0.5 was allowed and predicting no change gives 1.03", "least_change_taken_as_resolved": "0.65 eV"}}, "failed": {"barrier for electrons": "an error in a change of 1.63 eV, against a bar of 0.50 and 1.60 for predicting no change"}}, "known_limit": "Against 12 measured cases on GaN and SiC, ten of this method's conduction edges were within about 0.8 eV, as often high as low. MgO's was about 3 eV too low, and that of an oxide of Al and Ti 1.5 eV too high. So a change in the barrier for electrons between insulators was no better than predicting none. Where our DFT code holds a lanthanide's 4f shell in the core, it uses pslibrary's PAW files with an added f projector. That projector was set by agreement with VASP, so a repeat in VASP isn't wholly independent.", "caveats": ["The learned potential treated Tb as Y. DFT has Tb with its 4f shell in the core, so the edges leave out any 4f levels.", "By our own rule, a cell is partly crystallised if its cations' strongest Bragg peak is over half a perfect crystal's. Glassy ones have 0.15 to 0.4 of it, and some lie between.", "The hybrid's gaps of these glasses can miss those of real films by about 2 eV either way. Silica's is 9.9 eV against a measured 8.9 (Afanas'ev and Stesmans, 2000), and MgO's barriers on GaN are 2.3 eV for holes and 0.1 for electrons, against a measured 1.2 and 2.8 (Supardan and colleagues, 2019)."], "quench_ps": 13.8, "partly_crystallised": false, "strongest_bragg_peak_of_the_cations": 0.211, "barriers_ev": {"electrons": 1.527, "holes": 0.856}, "r2scan_gap_at_one_k_point_ev": 1.866, "largest_force_left_ev_angstrom": 0.043, "structure_from_learned_potential": {"lattice_angstrom": [[9.567, 5.524, 0.0], [-9.567, 5.524, 0.0], [0.0, 0.0, 45.934]], "sites_fractional": [["Ga", 0.0003, 0.5, 0.6025], ["Ga", 0.1544, 0.8268, 0.6089], ["Ga", 0.0047, 0.0103, 0.6132], ["Ga", 0.1644, 0.3368, 0.612], ["Ga", 0.3399, 0.6813, 0.612], ["Ga", 0.3341, 0.1598, 0.6093], ["Ga", 0.4879, 0.4914, 0.6126], ["Ga", 0.6718, 0.8377, 0.6082], ["Ga", 0.504, 0.0037, 0.6082], ["Ga", 0.6655, 0.3411, 0.6095], ["Ga", 0.831, 0.6687, 0.6159], ["Ga", 0.8269, 0.1723, 0.6117], ["N", 0.1684, 0.6668, 0.5959], ["N", 0.3283, 0.9902, 0.5958], ["N", 0.1706, 0.1724, 0.5975], ["N", 0.3299, 0.507, 0.5982], ["N", 0.5046, 0.8375, 0.5954], ["N", 0.4946, 0.332, 0.596], ["N", 0.6622, 0.66, 0.599], ["N", 0.8396, 0.0114, 0.5968], ["N", 0.6646, 0.1742, 0.5953], ["N", 0.8368, 0.5088, 0.5973], ["N", 0.991, 0.8357, 0.598], ["N", 0.9986, 0.3327, 0.5961], ["Ga", 0.1693, 0.6684, 0.5531], ["Ga", 0.333, 0.999, 0.5536], ["Ga", 0.1668, 0.167, 0.5548], ["Ga", 0.3331, 0.501, 0.5552], ["Ga", 0.5004, 0.8335, 0.5536], ["Ga", 0.4987, 0.3333, 0.554], ["Ga", 0.6661, 0.6646, 0.5554], ["Ga", 0.8353, 0.0023, 0.5545], ["Ga", 0.6669, 0.1676, 0.5536], ["Ga", 0.8319, 0.5018, 0.5537], ["Ga", 0.9974, 0.8336, 0.5551], ["Ga", 0.9999, 0.3309, 0.5534], ["N", 0.0, 0.5, 0.5403], ["N", 0.1667, 0.8333, 0.5403], ["N", 0.0, 0.0, 0.5403], ["N", 0.1667, 0.3333, 0.5403], ["N", 0.3333, 0.6667, 0.5403], ["N", 0.3333, 0.1667, 0.5403], ["N", 0.5, 0.5, 0.5403], ["N", 0.6667, 0.8333, 0.5403], ["N", 0.5, 0.0, 0.5403], ["N", 0.6667, 0.3333, 0.5403], ["N", 0.8333, 0.6667, 0.5403], ["N", 0.8333, 0.1667, 0.5403], ["Ga", 0.0, 0.5, 0.4977], ["Ga", 0.1667, 0.8333, 0.4977], ["Ga", 0.0, 0.0, 0.4977], ["Ga", 0.1667, 0.3333, 0.4977], ["Ga", 0.3333, 0.6667, 0.4977], ["Ga", 0.3333, 0.1667, 0.4977], ["Ga", 0.5, 0.5, 0.4977], ["Ga", 0.6667, 0.8333, 0.4977], ["Ga", 0.5, 0.0, 0.4977], ["Ga", 0.6667, 0.3333, 0.4977], ["Ga", 0.8333, 0.6667, 0.4977], ["Ga", 0.8333, 0.1667, 0.4977], ["N", 0.1667, 0.6667, 0.4838], ["N", 0.3333, 1.0, 0.4838], ["N", 0.1667, 0.1667, 0.4838], ["N", 0.3333, 0.5, 0.4838], ["N", 0.5, 0.8333, 0.4838], ["N", 0.5, 0.3333, 0.4838], ["N", 0.6667, 0.6667, 0.4838], ["N", 0.8333, 1.0, 0.4838], ["N", 0.6667, 0.1667, 0.4838], ["N", 0.8333, 0.5, 0.4838], ["N", 0.0, 0.8333, 0.4838], ["N", 1.0, 0.3333, 0.4838], ["Ga", 0.1667, 0.6667, 0.4412], ["Ga", 0.3333, 1.0, 0.4412], ["Ga", 0.1667, 0.1667, 0.4412], ["Ga", 0.3333, 0.5, 0.4412], ["Ga", 0.5, 0.8333, 0.4412], ["Ga", 0.5, 0.3333, 0.4412], ["Ga", 0.6667, 0.6667, 0.4412], ["Ga", 0.8333, 1.0, 0.4412], ["Ga", 0.6667, 0.1667, 0.4412], ["Ga", 0.8333, 0.5, 0.4412], ["Ga", 0.0, 0.8333, 0.4412], ["Ga", 1.0, 0.3333, 0.4412], ["N", 0.0, 0.5, 0.4273], ["N", 0.1667, 0.8333, 0.4273], ["N", 0.0, 0.0, 0.4273], ["N", 0.1667, 0.3333, 0.4273], ["N", 0.3333, 0.6667, 0.4273], ["N", 0.3333, 0.1667, 0.4273], ["N", 0.5, 0.5, 0.4273], ["N", 0.6667, 0.8333, 0.4273], ["N", 0.5, 0.0, 0.4273], ["N", 0.6667, 0.3333, 0.4273], ["N", 0.8333, 0.6667, 0.4273], ["N", 0.8333, 0.1667, 0.4273], ["Ga", 0.0, 0.5, 0.3847], ["Ga", 0.1667, 0.8333, 0.3847], ["Ga", 0.0, 0.0, 0.3847], ["Ga", 0.1667, 0.3333, 0.3847], ["Ga", 0.3333, 0.6667, 0.3847], ["Ga", 0.3333, 0.1667, 0.3847], ["Ga", 0.5, 0.5, 0.3847], ["Ga", 0.6667, 0.8333, 0.3847], ["Ga", 0.5, 0.0, 0.3847], ["Ga", 0.6667, 0.3333, 0.3847], ["Ga", 0.8333, 0.6667, 0.3847], ["Ga", 0.8333, 0.1667, 0.3847], ["N", 0.1667, 0.6667, 0.3707], ["N", 0.3333, 1.0, 0.3707], ["N", 0.1667, 0.1667, 0.3707], ["N", 0.3333, 0.5, 0.3707], ["N", 0.5, 0.8333, 0.3707], ["N", 0.5, 0.3333, 0.3707], ["N", 0.6667, 0.6667, 0.3707], ["N", 0.8333, 1.0, 0.3707], ["N", 0.6667, 0.1667, 0.3707], ["N", 0.8333, 0.5, 0.3707], ["N", 0.0, 0.8333, 0.3707], ["N", 1.0, 0.3333, 0.3707], ["H", 0.3333, 1.0, 0.3485], ["H", 0.1667, 0.1667, 0.3485], ["H", 0.3333, 0.5, 0.3485], ["H", 0.5, 0.8333, 0.3485], ["H", 0.6667, 0.6667, 0.3485], ["H", 0.6667, 0.1667, 0.3485], ["H", 0.8333, 0.5, 0.3485], ["H", 0.0, 0.8333, 0.3485], ["H", 1.0, 0.3333, 0.3485], ["Ga", 0.0015, 0.5005, 0.9992], ["Ga", 0.1676, 0.831, 0.9969], ["Ga", 0.0047, 0.0033, 0.9977], ["Ga", 0.1688, 0.3307, 0.9995], ["Ga", 0.3309, 0.6617, 0.9988], ["Ga", 0.3347, 0.1669, 0.9978], ["Ga", 0.5003, 0.4976, 0.0082], ["Ga", 0.6638, 0.8314, 0.9976], ["Ga", 0.4983, 0.997, 0.9981], ["Ga", 0.672, 0.3371, 0.0032], ["Ga", 0.8338, 0.6657, 0.998], ["Ga", 0.8341, 0.1665, 0.0075], ["N", 0.1674, 0.6656, 0.0136], ["N", 0.3336, 0.9998, 0.0126], ["N", 0.1694, 0.1662, 0.0138], ["N", 0.3333, 0.4985, 0.0146], ["N", 0.4981, 0.831, 0.0129], ["N", 0.4998, 0.3306, 0.0153], ["N", 0.6678, 0.667, 0.0136], ["N", 0.8336, 0.9976, 0.013], ["N", 0.6648, 0.1627, 0.0145], ["N", 0.839, 0.5051, 0.0149], ["N", 0.0003, 0.8338, 0.0122], ["N", 0.0023, 0.3333, 0.0143], ["Ga", 0.1669, 0.6675, 0.0559], ["Ga", 0.3327, 0.9994, 0.0554], ["Ga", 0.1672, 0.1661, 0.056], ["Ga", 0.3316, 0.5003, 0.0574], ["Ga", 0.4995, 0.8331, 0.0556], ["Ga", 0.4988, 0.3307, 0.0578], ["Ga", 0.6693, 0.6687, 0.0569], ["Ga", 0.8339, 0.9977, 0.0566], ["Ga", 0.6644, 0.1651, 0.0575], ["Ga", 0.8354, 0.5022, 0.0567], ["Ga", 0.001, 0.8336, 0.0552], ["Ga", 0.002, 0.3354, 0.0573], ["N", 0.0, 0.5, 0.0705], ["N", 0.1667, 0.8333, 0.0705], ["N", 0.0, 0.0, 0.0705], ["N", 0.1667, 0.3333, 0.0705], ["N", 0.3333, 0.6667, 0.0705], ["N", 0.3333, 0.1667, 0.0705], ["N", 0.5, 0.5, 0.0705], ["N", 0.6667, 0.8333, 0.0705], ["N", 0.5, 0.0, 0.0705], ["N", 0.6667, 0.3333, 0.0705], ["N", 0.8333, 0.6667, 0.0705], ["N", 0.8333, 0.1667, 0.0705], ["Ga", 0.0, 0.5, 0.1131], ["Ga", 0.1667, 0.8333, 0.1131], ["Ga", 0.0, 0.0, 0.1131], ["Ga", 0.1667, 0.3333, 0.1131], ["Ga", 0.3333, 0.6667, 0.1131], ["Ga", 0.3333, 0.1667, 0.1131], ["Ga", 0.5, 0.5, 0.1131], ["Ga", 0.6667, 0.8333, 0.1131], ["Ga", 0.5, 0.0, 0.1131], ["Ga", 0.6667, 0.3333, 0.1131], ["Ga", 0.8333, 0.6667, 0.1131], ["Ga", 0.8333, 0.1667, 0.1131], ["N", 0.1667, 0.6667, 0.127], ["N", 0.3333, 1.0, 0.127], ["N", 0.1667, 0.1667, 0.127], ["N", 0.3333, 0.5, 0.127], ["N", 0.5, 0.8333, 0.127], ["N", 0.5, 0.3333, 0.127], ["N", 0.6667, 0.6667, 0.127], ["N", 0.8333, 1.0, 0.127], ["N", 0.6667, 0.1667, 0.127], ["N", 0.8333, 0.5, 0.127], ["N", 0.0, 0.8333, 0.127], ["N", 1.0, 0.3333, 0.127], ["Ga", 0.1667, 0.6667, 0.1696], ["Ga", 0.3333, 1.0, 0.1696], ["Ga", 0.1667, 0.1667, 0.1696], ["Ga", 0.3333, 0.5, 0.1696], ["Ga", 0.5, 0.8333, 0.1696], ["Ga", 0.5, 0.3333, 0.1696], ["Ga", 0.6667, 0.6667, 0.1696], ["Ga", 0.8333, 1.0, 0.1696], ["Ga", 0.6667, 0.1667, 0.1696], ["Ga", 0.8333, 0.5, 0.1696], ["Ga", 0.0, 0.8333, 0.1696], ["Ga", 1.0, 0.3333, 0.1696], ["N", 0.0, 0.5, 0.1836], ["N", 0.1667, 0.8333, 0.1836], ["N", 0.0, 0.0, 0.1836], ["N", 0.1667, 0.3333, 0.1836], ["N", 0.3333, 0.6667, 0.1836], ["N", 0.3333, 0.1667, 0.1836], ["N", 0.5, 0.5, 0.1836], ["N", 0.6667, 0.8333, 0.1836], ["N", 0.5, 0.0, 0.1836], ["N", 0.6667, 0.3333, 0.1836], ["N", 0.8333, 0.6667, 0.1836], ["N", 0.8333, 0.1667, 0.1836], ["Ga", 0.0, 0.5, 0.2262], ["Ga", 0.1667, 0.8333, 0.2262], ["Ga", 0.0, 0.0, 0.2262], ["Ga", 0.1667, 0.3333, 0.2262], ["Ga", 0.3333, 0.6667, 0.2262], ["Ga", 0.3333, 0.1667, 0.2262], ["Ga", 0.5, 0.5, 0.2262], ["Ga", 0.6667, 0.8333, 0.2262], ["Ga", 0.5, 0.0, 0.2262], ["Ga", 0.6667, 0.3333, 0.2262], ["Ga", 0.8333, 0.6667, 0.2262], ["Ga", 0.8333, 0.1667, 0.2262], ["N", 0.1667, 0.6667, 0.2401], ["N", 0.3333, 1.0, 0.2401], ["N", 0.1667, 0.1667, 0.2401], ["N", 0.3333, 0.5, 0.2401], ["N", 0.5, 0.8333, 0.2401], ["N", 0.5, 0.3333, 0.2401], ["N", 0.6667, 0.6667, 0.2401], ["N", 0.8333, 1.0, 0.2401], ["N", 0.6667, 0.1667, 0.2401], ["N", 0.8333, 0.5, 0.2401], ["N", 0.0, 0.8333, 0.2401], ["N", 1.0, 0.3333, 0.2401], ["H", 0.3333, 1.0, 0.2623], ["H", 0.1667, 0.1667, 0.2623], ["H", 0.3333, 0.5, 0.2623], ["H", 0.5, 0.8333, 0.2623], ["H", 0.6667, 0.6667, 0.2623], ["H", 0.6667, 0.1667, 0.2623], ["H", 0.8333, 0.5, 0.2623], ["H", 0.0, 0.8333, 0.2623], ["H", 1.0, 0.3333, 0.2623], ["O", 0.9958, 0.4823, 0.9597], ["Lu", 0.7525, 0.6456, 0.8392], ["Tb", 0.5426, 0.4459, 0.7772], ["O", 0.6594, 0.8242, 0.9586], ["Tb", 0.6909, 0.9753, 0.8304], ["O", 0.1227, 0.7798, 0.6477], ["Lu", 0.0039, 0.843, 0.9323], ["O", 0.0867, 0.8355, 0.7827], ["O", 0.3298, 0.1134, 0.6481], ["O", 0.0306, 0.0292, 0.6537], ["O", 0.1775, 0.998, 0.9082], ["O", 0.0165, 0.0324, 0.7662], ["O", 0.6183, 0.4444, 0.9187], ["Lu", 0.625, 0.2171, 0.6738], ["Tb", 0.0697, 0.6532, 0.8701], ["O", 0.5282, 0.8179, 0.9074], ["O", 0.6606, 0.3858, 0.6476], ["O", 0.1241, 0.3049, 0.9022], ["Lu", 0.0025, 0.623, 0.7971], ["O", 0.269, 0.8505, 0.8574], ["O", 0.8252, 0.6628, 0.9578], ["Tb", 0.2469, 0.2164, 0.6748], ["O", 0.2942, 0.4727, 0.8437], ["Lu", 0.5393, 0.1964, 0.9373], ["O", 0.094, 0.539, 0.8275], ["O", 0.9431, 0.4426, 0.7683], ["O", 0.231, 0.3571, 0.7083], ["O", 0.746, 0.0526, 0.8733], ["O", 0.7807, 0.077, 0.7851], ["Tb", 0.6617, 0.6742, 0.9257], ["O", 0.2273, 0.6876, 0.7723], ["O", 0.9788, 0.2456, 0.7354], ["Lu", 0.3484, 0.8277, 0.7351], ["O", 0.6312, 0.5195, 0.7316], ["O", 0.8296, 0.8601, 0.9113], ["O", 0.1982, 0.0812, 0.7165], ["O", 0.4325, 0.4469, 0.6519], ["Tb", 0.4264, 0.6824, 0.8707], ["O", 0.7683, 0.5327, 0.7959], ["Lu", 0.0802, 0.3571, 0.8617], ["O", 0.5158, 0.1783, 0.8883], ["O", 0.0909, 0.5073, 0.6909], ["Lu", 0.3093, 0.9302, 0.6679], ["O", 0.5089, 0.377, 0.8234], ["O", 0.5889, 0.6121, 0.8739], ["O", 0.79, 0.844, 0.8234], ["O", 0.3133, 0.6357, 0.9592], ["O", 0.9702, 0.7305, 0.8357], ["O", 0.8288, 0.6727, 0.658], ["Lu", 0.7879, 0.4496, 0.7398], ["O", 0.7968, 0.3478, 0.7018], ["Tb", 0.3136, 0.5412, 0.6778], ["Tb", 0.7493, 0.2498, 0.8787], ["Tb", 0.8368, 0.4844, 0.9322], ["O", 0.8316, 0.2699, 0.8308], ["Tb", 0.3176, 0.5954, 0.8031], ["O", 0.5465, 0.08, 0.8138], ["Tb", 0.3146, 0.9152, 0.8113], ["O", 0.4986, 0.0005, 0.9576], ["O", 0.5207, 0.0153, 0.6484], ["O", 0.1699, 0.821, 0.9572], ["O", 0.1776, 0.3364, 0.9604], ["O", 0.9632, 0.4268, 0.8896], ["Lu", 0.4112, 0.159, 0.7334], ["O", 0.9427, 0.649, 0.7261], ["O", 0.3161, 0.25, 0.8728], ["O", 0.6819, 0.347, 0.9649], ["Tb", 0.5772, 0.6929, 0.7352], ["Lu", 0.172, 0.2309, 0.7471], ["O", 0.3596, 0.1941, 0.9582], ["Tb", 0.9524, 0.2722, 0.6851], ["Lu", 0.6761, 0.3217, 0.8167], ["Lu", 0.0467, 0.8705, 0.7389], ["O", 0.466, 0.7917, 0.8277], ["O", 0.7992, 0.0351, 0.6939], ["Lu", 0.305, 0.0487, 0.8732], ["O", 0.3606, 0.7299, 0.652], ["O", 0.485, 0.2845, 0.6953], ["Lu", 0.8522, 0.875, 0.6757], ["O", 0.1439, 0.3339, 0.652], ["O", 0.5896, 0.9039, 0.7408], ["Tb", 0.7303, 0.9899, 0.9206], ["O", 0.7025, 0.8681, 0.6467], ["O", 0.844, 0.8414, 0.7229], ["O", 0.3808, 0.9894, 0.7637], ["O", 0.8131, 0.227, 0.6486], ["Tb", 0.0125, 0.951, 0.8117], ["O", 0.7399, 0.2041, 0.9241], ["O", 0.4939, 0.6074, 0.7779], ["Tb", 0.1884, 0.1849, 0.9304], ["Lu", 0.1367, 0.4627, 0.9314], ["Tb", 0.1322, 0.4939, 0.7397], ["Lu", 0.01, 0.6422, 0.6837], ["Tb", 0.9666, 0.2805, 0.7952], ["O", 0.3536, 0.2568, 0.7665], ["Lu", 0.6108, 0.5025, 0.6802], ["O", 0.9482, 0.6701, 0.9041], ["O", 0.2394, 0.6334, 0.8984], ["O", 0.0584, 0.1936, 0.8276], ["Tb", 0.346, 0.8067, 0.9337], ["Tb", 0.5778, 0.8917, 0.6789], ["O", 0.1881, 0.8193, 0.7065], ["Lu", 0.5987, 0.0748, 0.7698], ["O", 0.6186, 0.2714, 0.7632], ["O", 0.7262, 0.433, 0.8567], ["O", 0.1867, 0.3963, 0.7765], ["O", 0.0213, 0.0226, 0.9581], ["Lu", 0.5341, 0.3921, 0.8773], ["O", 0.3548, 0.6489, 0.7209], ["O", 0.4716, 0.0173, 0.7037], ["Lu", 0.2852, 0.2736, 0.8292], ["O", 0.5691, 0.678, 0.6881], ["O", 0.238, 0.0557, 0.8269], ["Tb", 0.8348, 0.0209, 0.7415]]}, "structure_after_r2scan": {"lattice_angstrom": [[9.567, 5.524, 0.0], [-9.567, 5.524, 0.0], [0.0, 0.0, 45.934]], "sites_fractional": [["Ga", 0.0008, 0.4992, 0.6034], ["Ga", 0.1542, 0.8251, 0.6094], ["Ga", 0.0058, 0.0098, 0.6129], ["Ga", 0.165, 0.3356, 0.6119], ["Ga", 0.3401, 0.6806, 0.6123], ["Ga", 0.3358, 0.1579, 0.6096], ["Ga", 0.4877, 0.4896, 0.6128], ["Ga", 0.6723, 0.8358, 0.6088], ["Ga", 0.5058, 0.0026, 0.6087], ["Ga", 0.6658, 0.3402, 0.6099], ["Ga", 0.8311, 0.6669, 0.6161], ["Ga", 0.8277, 0.1716, 0.6121], ["N", 0.1686, 0.666, 0.596], ["N", 0.3292, 0.9882, 0.5959], ["N", 0.1725, 0.1715, 0.5975], ["N", 0.3306, 0.5064, 0.5983], ["N", 0.5058, 0.8364, 0.5957], ["N", 0.4951, 0.3309, 0.596], ["N", 0.6624, 0.6583, 0.599], ["N", 0.8396, 0.0101, 0.5971], ["N", 0.6656, 0.1737, 0.5956], ["N", 0.8371, 0.5076, 0.5974], ["N", 0.9913, 0.8345, 0.5981], ["N", 0.9988, 0.3318, 0.5962], ["Ga", 0.1692, 0.6682, 0.5534], ["Ga", 0.3331, 0.9986, 0.5539], ["Ga", 0.1672, 0.1671, 0.5549], ["Ga", 0.3333, 0.5012, 0.5554], ["Ga", 0.5006, 0.8335, 0.5538], ["Ga", 0.4988, 0.3332, 0.5542], ["Ga", 0.666, 0.6643, 0.5556], ["Ga", 0.8352, 0.0022, 0.5548], ["Ga", 0.6669, 0.1676, 0.5539], ["Ga", 0.8322, 0.5018, 0.554], ["Ga", 0.9973, 0.8334, 0.5552], ["Ga", 0.9999, 0.331, 0.5536], ["N", 0.0, 0.5, 0.5403], ["N", 0.1667, 0.8333, 0.5403], ["N", 0.0, 0.0, 0.5403], ["N", 0.1667, 0.3333, 0.5403], ["N", 0.3333, 0.6667, 0.5403], ["N", 0.3333, 0.1667, 0.5403], ["N", 0.5, 0.5, 0.5403], ["N", 0.6667, 0.8333, 0.5403], ["N", 0.5, 0.0, 0.5403], ["N", 0.6667, 0.3333, 0.5403], ["N", 0.8333, 0.6667, 0.5403], ["N", 0.8333, 0.1667, 0.5403], ["Ga", 0.0, 0.5, 0.4977], ["Ga", 0.1667, 0.8333, 0.4977], ["Ga", 0.0, 0.0, 0.4977], ["Ga", 0.1667, 0.3333, 0.4977], ["Ga", 0.3333, 0.6667, 0.4977], ["Ga", 0.3333, 0.1667, 0.4977], ["Ga", 0.5, 0.5, 0.4977], ["Ga", 0.6667, 0.8333, 0.4977], ["Ga", 0.5, 0.0, 0.4977], ["Ga", 0.6667, 0.3333, 0.4977], ["Ga", 0.8333, 0.6667, 0.4977], ["Ga", 0.8333, 0.1667, 0.4977], ["N", 0.1667, 0.6667, 0.4838], ["N", 0.3333, 1.0, 0.4838], ["N", 0.1667, 0.1667, 0.4838], ["N", 0.3333, 0.5, 0.4838], ["N", 0.5, 0.8333, 0.4838], ["N", 0.5, 0.3333, 0.4838], ["N", 0.6667, 0.6667, 0.4838], ["N", 0.8333, 1.0, 0.4838], ["N", 0.6667, 0.1667, 0.4838], ["N", 0.8333, 0.5, 0.4838], ["N", 0.0, 0.8333, 0.4838], ["N", 1.0, 0.3333, 0.4838], ["Ga", 0.1667, 0.6667, 0.4412], ["Ga", 0.3333, 1.0, 0.4412], ["Ga", 0.1667, 0.1667, 0.4412], ["Ga", 0.3333, 0.5, 0.4412], ["Ga", 0.5, 0.8333, 0.4412], ["Ga", 0.5, 0.3333, 0.4412], ["Ga", 0.6667, 0.6667, 0.4412], ["Ga", 0.8333, 1.0, 0.4412], ["Ga", 0.6667, 0.1667, 0.4412], ["Ga", 0.8333, 0.5, 0.4412], ["Ga", 0.0, 0.8333, 0.4412], ["Ga", 1.0, 0.3333, 0.4412], ["N", 0.0, 0.5, 0.4273], ["N", 0.1667, 0.8333, 0.4273], ["N", 0.0, 0.0, 0.4273], ["N", 0.1667, 0.3333, 0.4273], ["N", 0.3333, 0.6667, 0.4273], ["N", 0.3333, 0.1667, 0.4273], ["N", 0.5, 0.5, 0.4273], ["N", 0.6667, 0.8333, 0.4273], ["N", 0.5, 0.0, 0.4273], ["N", 0.6667, 0.3333, 0.4273], ["N", 0.8333, 0.6667, 0.4273], ["N", 0.8333, 0.1667, 0.4273], ["Ga", 0.0, 0.5, 0.3847], ["Ga", 0.1667, 0.8333, 0.3847], ["Ga", 0.0, 0.0, 0.3847], ["Ga", 0.1667, 0.3333, 0.3847], ["Ga", 0.3333, 0.6667, 0.3847], ["Ga", 0.3333, 0.1667, 0.3847], ["Ga", 0.5, 0.5, 0.3847], ["Ga", 0.6667, 0.8333, 0.3847], ["Ga", 0.5, 0.0, 0.3847], ["Ga", 0.6667, 0.3333, 0.3847], ["Ga", 0.8333, 0.6667, 0.3847], ["Ga", 0.8333, 0.1667, 0.3847], ["N", 0.1667, 0.6667, 0.3707], ["N", 0.3333, 1.0, 0.3707], ["N", 0.1667, 0.1667, 0.3707], ["N", 0.3333, 0.5, 0.3707], ["N", 0.5, 0.8333, 0.3707], ["N", 0.5, 0.3333, 0.3707], ["N", 0.6667, 0.6667, 0.3707], ["N", 0.8333, 1.0, 0.3707], ["N", 0.6667, 0.1667, 0.3707], ["N", 0.8333, 0.5, 0.3707], ["N", 0.0, 0.8333, 0.3707], ["N", 1.0, 0.3333, 0.3707], ["H", 0.3333, 1.0, 0.3485], ["H", 0.1667, 0.1667, 0.3485], ["H", 0.3333, 0.5, 0.3485], ["H", 0.5, 0.8333, 0.3485], ["H", 0.6667, 0.6667, 0.3485], ["H", 0.6667, 0.1667, 0.3485], ["H", 0.8333, 0.5, 0.3485], ["H", 0.0, 0.8333, 0.3485], ["H", 1.0, 0.3333, 0.3485], ["Ga", 0.0011, 0.5005, 0.9992], ["Ga", 0.1662, 0.83, 0.9976], ["Ga", 0.0045, 0.0031, 0.9976], ["Ga", 0.1688, 0.3302, 0.9989], ["Ga", 0.3297, 0.6612, 0.9989], ["Ga", 0.3342, 0.1665, 0.998], ["Ga", 0.5, 0.4973, 0.0077], ["Ga", 0.6638, 0.8305, 0.9983], ["Ga", 0.4972, 0.9957, 0.9984], ["Ga", 0.6715, 0.337, 0.0034], ["Ga", 0.8335, 0.6651, 0.9981], ["Ga", 0.8338, 0.1671, 0.0068], ["N", 0.1667, 0.6649, 0.014], ["N", 0.333, 0.9994, 0.0129], ["N", 0.1692, 0.1663, 0.0138], ["N", 0.3328, 0.4978, 0.0144], ["N", 0.4975, 0.83, 0.0132], ["N", 0.4993, 0.3306, 0.0154], ["N", 0.6678, 0.666, 0.014], ["N", 0.834, 0.9984, 0.0131], ["N", 0.6642, 0.1622, 0.0146], ["N", 0.839, 0.5047, 0.015], ["N", 0.9996, 0.8338, 0.0125], ["N", 0.0027, 0.3332, 0.0141], ["Ga", 0.1667, 0.6673, 0.0559], ["Ga", 0.3326, 0.9994, 0.0553], ["Ga", 0.1671, 0.1662, 0.0558], ["Ga", 0.3315, 0.5002, 0.0571], ["Ga", 0.4992, 0.8329, 0.0556], ["Ga", 0.4987, 0.3309, 0.0576], ["Ga", 0.6691, 0.6683, 0.0568], ["Ga", 0.8341, 0.9981, 0.0564], ["Ga", 0.6644, 0.1649, 0.0573], ["Ga", 0.8356, 0.5024, 0.0566], ["Ga", 0.0008, 0.8336, 0.0551], ["Ga", 0.0021, 0.3354, 0.0568], ["N", 0.0, 0.5, 0.0705], ["N", 0.1667, 0.8333, 0.0705], ["N", 0.0, 0.0, 0.0705], ["N", 0.1667, 0.3333, 0.0705], ["N", 0.3333, 0.6667, 0.0705], ["N", 0.3333, 0.1667, 0.0705], ["N", 0.5, 0.5, 0.0705], ["N", 0.6667, 0.8333, 0.0705], ["N", 0.5, 0.0, 0.0705], ["N", 0.6667, 0.3333, 0.0705], ["N", 0.8333, 0.6667, 0.0705], ["N", 0.8333, 0.1667, 0.0705], ["Ga", 0.0, 0.5, 0.1131], ["Ga", 0.1667, 0.8333, 0.1131], ["Ga", 0.0, 0.0, 0.1131], ["Ga", 0.1667, 0.3333, 0.1131], ["Ga", 0.3333, 0.6667, 0.1131], ["Ga", 0.3333, 0.1667, 0.1131], ["Ga", 0.5, 0.5, 0.1131], ["Ga", 0.6667, 0.8333, 0.1131], ["Ga", 0.5, 0.0, 0.1131], ["Ga", 0.6667, 0.3333, 0.1131], ["Ga", 0.8333, 0.6667, 0.1131], ["Ga", 0.8333, 0.1667, 0.1131], ["N", 0.1667, 0.6667, 0.127], ["N", 0.3333, 1.0, 0.127], ["N", 0.1667, 0.1667, 0.127], ["N", 0.3333, 0.5, 0.127], ["N", 0.5, 0.8333, 0.127], ["N", 0.5, 0.3333, 0.127], ["N", 0.6667, 0.6667, 0.127], ["N", 0.8333, 1.0, 0.127], ["N", 0.6667, 0.1667, 0.127], ["N", 0.8333, 0.5, 0.127], ["N", 0.0, 0.8333, 0.127], ["N", 1.0, 0.3333, 0.127], ["Ga", 0.1667, 0.6667, 0.1696], ["Ga", 0.3333, 1.0, 0.1696], ["Ga", 0.1667, 0.1667, 0.1696], ["Ga", 0.3333, 0.5, 0.1696], ["Ga", 0.5, 0.8333, 0.1696], ["Ga", 0.5, 0.3333, 0.1696], ["Ga", 0.6667, 0.6667, 0.1696], ["Ga", 0.8333, 1.0, 0.1696], ["Ga", 0.6667, 0.1667, 0.1696], ["Ga", 0.8333, 0.5, 0.1696], ["Ga", 0.0, 0.8333, 0.1696], ["Ga", 1.0, 0.3333, 0.1696], ["N", 0.0, 0.5, 0.1836], ["N", 0.1667, 0.8333, 0.1836], ["N", 0.0, 0.0, 0.1836], ["N", 0.1667, 0.3333, 0.1836], ["N", 0.3333, 0.6667, 0.1836], ["N", 0.3333, 0.1667, 0.1836], ["N", 0.5, 0.5, 0.1836], ["N", 0.6667, 0.8333, 0.1836], ["N", 0.5, 0.0, 0.1836], ["N", 0.6667, 0.3333, 0.1836], ["N", 0.8333, 0.6667, 0.1836], ["N", 0.8333, 0.1667, 0.1836], ["Ga", 0.0, 0.5, 0.2262], ["Ga", 0.1667, 0.8333, 0.2262], ["Ga", 0.0, 0.0, 0.2262], ["Ga", 0.1667, 0.3333, 0.2262], ["Ga", 0.3333, 0.6667, 0.2262], ["Ga", 0.3333, 0.1667, 0.2262], ["Ga", 0.5, 0.5, 0.2262], ["Ga", 0.6667, 0.8333, 0.2262], ["Ga", 0.5, 0.0, 0.2262], ["Ga", 0.6667, 0.3333, 0.2262], ["Ga", 0.8333, 0.6667, 0.2262], ["Ga", 0.8333, 0.1667, 0.2262], ["N", 0.1667, 0.6667, 0.2401], ["N", 0.3333, 1.0, 0.2401], ["N", 0.1667, 0.1667, 0.2401], ["N", 0.3333, 0.5, 0.2401], ["N", 0.5, 0.8333, 0.2401], ["N", 0.5, 0.3333, 0.2401], ["N", 0.6667, 0.6667, 0.2401], ["N", 0.8333, 1.0, 0.2401], ["N", 0.6667, 0.1667, 0.2401], ["N", 0.8333, 0.5, 0.2401], ["N", 0.0, 0.8333, 0.2401], ["N", 1.0, 0.3333, 0.2401], ["H", 0.3333, 1.0, 0.2623], ["H", 0.1667, 0.1667, 0.2623], ["H", 0.3333, 0.5, 0.2623], ["H", 0.5, 0.8333, 0.2623], ["H", 0.6667, 0.6667, 0.2623], ["H", 0.6667, 0.1667, 0.2623], ["H", 0.8333, 0.5, 0.2623], ["H", 0.0, 0.8333, 0.2623], ["H", 1.0, 0.3333, 0.2623], ["O", 0.9924, 0.4795, 0.9599], ["Lu", 0.7608, 0.6462, 0.8406], ["Tb", 0.5438, 0.4392, 0.7791], ["O", 0.6622, 0.8212, 0.9597], ["Tb", 0.6894, 0.9677, 0.8305], ["O", 0.1223, 0.7781, 0.6482], ["Lu", 0.0004, 0.8398, 0.9327], ["O", 0.0943, 0.8384, 0.7837], ["O", 0.3365, 0.1106, 0.6482], ["O", 0.0355, 0.0296, 0.6532], ["O", 0.1821, 0.989, 0.9098], ["O", 0.0196, 0.0312, 0.7667], ["O", 0.613, 0.4406, 0.9196], ["Lu", 0.6269, 0.214, 0.6743], ["Tb", 0.071, 0.6527, 0.871], ["O", 0.5259, 0.7961, 0.9102], ["O", 0.6606, 0.3818, 0.648], ["O", 0.1096, 0.2941, 0.9013], ["Lu", 0.0064, 0.6239, 0.7973], ["O", 0.2836, 0.8471, 0.8606], ["O", 0.8251, 0.6606, 0.9581], ["Tb", 0.2493, 0.2132, 0.6745], ["O", 0.2913, 0.4668, 0.8445], ["Lu", 0.5373, 0.1942, 0.938], ["O", 0.0987, 0.5456, 0.8289], ["O", 0.9296, 0.4278, 0.772], ["O", 0.2151, 0.3466, 0.7074], ["O", 0.7239, 0.034, 0.8748], ["O", 0.7772, 0.0631, 0.7851], ["Tb", 0.657, 0.6721, 0.9247], ["O", 0.2216, 0.6823, 0.7726], ["O", 0.9707, 0.2383, 0.737], ["Lu", 0.3483, 0.8225, 0.7355], ["O", 0.6383, 0.5203, 0.7321], ["O", 0.8313, 0.8614, 0.9114], ["O", 0.2018, 0.0798, 0.7167], ["O", 0.4327, 0.4432, 0.652], ["Tb", 0.4239, 0.6827, 0.8707], ["O", 0.7699, 0.5333, 0.7979], ["Lu", 0.0729, 0.3551, 0.8607], ["O", 0.519, 0.1756, 0.8896], ["O", 0.0906, 0.5074, 0.69], ["Lu", 0.3144, 0.9249, 0.6677], ["O", 0.5083, 0.3602, 0.8246], ["O", 0.5886, 0.6083, 0.8736], ["O", 0.7937, 0.8409, 0.8247], ["O", 0.3067, 0.6335, 0.9597], ["O", 0.9788, 0.7338, 0.8361], ["O", 0.8292, 0.6681, 0.6584], ["Lu", 0.7865, 0.4439, 0.7404], ["O", 0.7989, 0.3437, 0.7026], ["Tb", 0.3115, 0.5382, 0.6781], ["Tb", 0.7466, 0.2403, 0.8799], ["Tb", 0.8339, 0.4811, 0.9315], ["O", 0.8454, 0.2637, 0.8333], ["Tb", 0.3123, 0.5876, 0.8033], ["O", 0.556, 0.0816, 0.8143], ["Tb", 0.3235, 0.9115, 0.8129], ["O", 0.4958, 0.9962, 0.9581], ["O", 0.527, 0.0126, 0.6486], ["O", 0.1643, 0.8148, 0.9582], ["O", 0.1776, 0.3336, 0.9598], ["O", 0.962, 0.4275, 0.8917], ["Lu", 0.4128, 0.156, 0.7336], ["O", 0.9652, 0.6378, 0.7306], ["O", 0.3161, 0.2456, 0.8764], ["O", 0.6799, 0.3446, 0.9653], ["Tb", 0.5669, 0.6815, 0.7364], ["Lu", 0.1718, 0.2289, 0.7468], ["O", 0.3586, 0.1928, 0.9587], ["Tb", 0.9581, 0.269, 0.6856], ["Lu", 0.6911, 0.3229, 0.8175], ["Lu", 0.0563, 0.8697, 0.7396], ["O", 0.4632, 0.7914, 0.8265], ["O", 0.8048, 0.0289, 0.6939], ["Lu", 0.3098, 0.0431, 0.8749], ["O", 0.3587, 0.73, 0.6522], ["O", 0.4873, 0.2844, 0.6959], ["Lu", 0.8605, 0.8746, 0.6754], ["O", 0.1453, 0.3323, 0.6517], ["O", 0.5884, 0.8964, 0.7395], ["Tb", 0.727, 0.9838, 0.9222], ["O", 0.7033, 0.8585, 0.6472], ["O", 0.8597, 0.8368, 0.7218], ["O", 0.3844, 0.9848, 0.7643], ["O", 0.815, 0.2231, 0.6492], ["Tb", 0.0185, 0.9505, 0.8129], ["O", 0.7406, 0.201, 0.9256], ["O", 0.4923, 0.5999, 0.7796], ["Tb", 0.1891, 0.1827, 0.9288], ["Lu", 0.1284, 0.4553, 0.9307], ["Tb", 0.1177, 0.4916, 0.7403], ["Lu", 0.012, 0.6425, 0.6849], ["Tb", 0.9652, 0.2643, 0.7944], ["O", 0.3539, 0.2551, 0.7659], ["Lu", 0.6115, 0.5006, 0.6803], ["O", 0.9398, 0.6697, 0.9035], ["O", 0.2375, 0.6263, 0.8989], ["O", 0.0618, 0.1862, 0.8279], ["Tb", 0.3398, 0.8026, 0.9335], ["Tb", 0.5825, 0.8887, 0.6802], ["O", 0.1918, 0.82, 0.7065], ["Lu", 0.6023, 0.074, 0.7698], ["O", 0.6172, 0.2691, 0.7638], ["O", 0.732, 0.4303, 0.8577], ["O", 0.1834, 0.3945, 0.7755], ["O", 0.0213, 0.0216, 0.9581], ["Lu", 0.5368, 0.389, 0.8777], ["O", 0.3474, 0.6374, 0.7228], ["O", 0.4743, 0.016, 0.704], ["Lu", 0.2865, 0.2677, 0.8324], ["O", 0.5608, 0.6689, 0.6888], ["O", 0.2432, 0.0499, 0.8296], ["Tb", 0.835, 0.0097, 0.7415]]}, "definitions": "The barrier for holes is the channel's valence edge less the insulator's, and that for electrons is the insulator's conduction edge less the channel's. By our own rule, the glass's valence edge passes over one filled level for every 20 anions, which in oxides usually puts it 0.2 to 0.7 eV under the highest, and with nitrogen can put it further. Its conduction edge passes over up to as many empty levels that are spread over fewer than ten atoms.", "run_times": ["r²SCAN and HSE06 on the channel's crystal in our DFT code (4 atoms): 11 s on 16 vCPUs (Intel Xeon).", "melt, quench and vibrations of the glass with PET-MAD, 6 runs (100 atoms): 1,041 to 2,554 s each on 4 vCPUs (AMD EPYC).", "r²SCAN relaxation of the glass in our DFT code, 6 runs (100 atoms): 253 to 709 s each on 16 vCPUs (Intel Xeon).", "levels of the glass in our DFT code, once with HSE06 and twice with dielectric-dependent PBE0, 6 runs (100 atoms): 587 to 785 s each on 16 vCPUs (Intel Xeon).", "melt and quench of the insulator on the channel with PET-MAD, 10 runs (282 atoms): 692 to 1,531 s each on 16 vCPUs (AMD EPYC, Intel Xeon).", "r²SCAN relaxation of the stack in our DFT code, 10 runs (372 atoms): 395 to 1,055 s each on 16 vCPUs (Intel Xeon)."]}